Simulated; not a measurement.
{"formula": "In2GaSn", "space_group": "P4/mmm", "property": "electric field gradients and quadrupole couplings", "method": {"name": "r²SCAN", "program": "dft", "known_error": "In our tests on 74 crystals, 83 quadrupole couplings of various elements lay typically 10% from the measured ones, and within 25% four times in five, though small ones can be far off."}, "notes": ["The gradients are for atoms at rest. Vzz is the tensor's principal value of largest size. A coupling is the size of eQVzz/h, for the isotope's tabulated quadrupole moment Q (Stone, IAEA, INDC(NDS)-0833, 2021).", "Spin–orbit coupling is left out, which can move the gradients at and beside In and Sn. In our tests it moved some heavy elements' by next to nothing, and Bi's in Bi₂Se₃ by over half.", "The remaining notes are on the crystal's structure and ground state.", "r²SCAN puts grey tin, the reference for Sn, about 0.1 eV per atom too far below white tin, the metal (against the real difference in Mehl et al., arXiv:2010.07168). So a metal's formation energy can be about 0.1 eV too high for each Sn atom, as our fit to measured intermetallics also finds, with a wide scatter. That changes its energy above the hull only where elemental Sn is a competing phase."], "caution": "Some of these results are doubtful; see the notes after them.", "values": {"sites": {"In": {"Vzz_1e21_V_per_m2": 6.13, "asymmetry": 0.12, "isotope": "115In", "quadrupole_coupling_size_MHz": 114, "highest_NQR_line_MHz": 19.1}, "Ga": {"Vzz_1e21_V_per_m2": 4.01, "asymmetry": 0.0, "Vzz_axis": "along c", "isotope": "69Ga", "quadrupole_coupling_size_MHz": 16.6, "highest_NQR_line_MHz": 8.3}, "Sn": {"Vzz_1e21_V_per_m2": 4.66, "asymmetry": 0.0}}}, "structure": {"cell": {"a": 4.364, "c": 5.183}, "sites": [["In", "2e", 0, 0.5, 0.5], ["Ga", "1a", 0, 0, 0], ["Sn", "1c", 0.5, 0.5, 0]], "relaxed_in": "r²SCAN", "starting_structure": "a calculated one from the Alexandria database"}, "ground_state": {"method": "r²SCAN", "program": "dft", "energy_above_hull_meV_per_atom": 120, "magnetic_order": "none"}, "notes_on_the_results": {"notes": ["By Löwdin's projections, Ga's p orbital along the axis of Vzz holds 0.50 electrons, and the two across it 0.60 each on average. These counts move charge from anions to cations, so they compare only between sites with like neighbours, and to about 0.03 electron. In our tests an imbalance of under 0.2 electron followed the gradient poorly.", "At In and Sn, a coarser mesh of k-points may change the gradient by up to a quarter, or by 0.04 × 10²¹ V/m² where it is small.", "The remaining notes are on the crystal's structure and ground state.", "The crystal's relaxation moved far from the starting structure."]}, "run_times": {"this_property": ["r²SCAN single point with electric field gradients (4 atoms, 9,720 k-points): 15 s on 16 vCPUs (AMD EPYC).", "r²SCAN single point with electric field gradients (4 atoms, 3,718 k-points): 21 s on 4 vCPUs (AMD EPYC).", "r²SCAN single point (4 atoms, 2,178 k-points): 17 s on 4 vCPUs (AMD EPYC).", "Together these used 6.5 vCPU-minutes."]}}